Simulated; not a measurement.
{"formula": "LaRh4In6", "space_group": "I-42m", "property": "plasma frequency and Fermi velocity", "method": {"name": "r²SCAN", "program": "The DFT code and BoltzTraP2 26.3.1", "known_error": "In our tests on 28 metals, its plasma frequencies missed the measured ones by 13% in the median and were mostly too high, most of all in the magnets Fe and FeSn, at 1.7 and 2.6 times the measured."}, "notes": ["BoltzTraP2 interpolated the bands from 196 irreducible k-points. The sums over the Fermi surface are at 300 K, without spin–orbit coupling. The plasma frequency is Drude's, unscreened. All electrons are taken to have one mean free path λ, which isn't calculated. Correlations that make electrons heavier are left out."], "values": {"plasma_frequency_eV": 2.72, "rms_fermi_velocity_1e5_m_per_s": 3.48, "resistivity_times_mean_free_path_1e-16_ohm_m2": 24.5, "lowest_plasma_frequency_eV": 2.23, "highest_plasma_frequency_eV": 2.93, "resistivity_times_mean_free_path_along_best_axis_1e-16_ohm_m2": 21.5, "resistivity_times_mean_free_path_along_worst_axis_1e-16_ohm_m2": 33.9}, "structure": {"cell": {"a": 6.928, "c": 9.938}, "sites": [["La", "2a", 0, 0, 0], ["Rh", "8i", 0.1774, 0.1774, 0.4262], ["In", "4c", 0, 0.5, 0], ["In", "8i", 0.1762, 0.1762, 0.7041]], "relaxed_in": "r²SCAN", "starting_structure": "a calculated one from the Alexandria database"}, "ground_state": {"method": "r²SCAN", "program": "dft", "energy_above_hull_meV_per_atom": 66, "magnetic_order": "none"}, "notes_on_the_results": {"notes": ["The plasma frequency is 2.93 eV in the ab plane and 2.23 along c, with a root mean square of 2.72. On their own k-mesh, these sums have 0.51 states per eV and atom at the Fermi level.", "The resistivity times λ is 21.5 × 10⁻¹⁶ Ω m² in the ab plane and 33.9 along c, with a harmonic mean of 24.5."]}, "run_times": {"this_property": ["r²SCAN single point with band energies (11 atoms, 200 k-points, bands at 40 k-points): 30 s on 4 vCPUs (AMD EPYC).", "r²SCAN single point with band energies, 4 runs (11 atoms, 200 k-points): from 16 s (bands at 102 k-points) to 45 s (bands at 320 k-points) on 16 vCPUs (AMD EPYC), summing to 2.0 min.", "BoltzTraP2, band interpolation and Boltzmann transport, 3 runs (11 atoms, 6 bands): from 3 s (40 irreducible k-points) to 3 s (196 irreducible k-points) on 4 vCPUs (AMD EPYC), summing to 9 s.", "Together these used 34 vCPU-minutes."]}}